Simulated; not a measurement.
{"formula": "Nb2C", "space_group": "Pnnm", "property": "electric field gradients and quadrupole couplings", "method": {"name": "r²SCAN", "program": "dft", "known_error": "In our tests on 74 crystals, 83 quadrupole couplings of various elements lay typically 10% from the measured ones, and within 25% four times in five, though small ones can be far off."}, "notes": ["The gradients are for atoms at rest. Vzz is the tensor's principal value of largest size. A coupling is the size of eQVzz/h, for the isotope's tabulated quadrupole moment Q (Stone, IAEA, INDC(NDS)-0833, 2021)."], "caution": "Some of these results are doubtful; see the notes after them.", "values": {"sites": {"Nb": {"Vzz_1e21_V_per_m2": -7.94, "asymmetry": 0.69, "Vzz_axis": "at 46° to its shortest bond (to C)", "isotope": "93Nb", "quadrupole_coupling_size_MHz": 61.4, "highest_NQR_line_MHz": 9.83}, "C": {"Vzz_1e21_V_per_m2": -0.69, "asymmetry": 0.55}}}, "structure": {"cell": {"a": 4.936, "b": 5.529, "c": 3.079}, "sites": [["Nb", "4g", 0.2419, 0.3466, 0], ["C", "2a", 0, 0, 0]], "relaxed_in": "r²SCAN", "starting_structure": "a calculated one from the Open Quantum Materials Database"}, "ground_state": {"method": "r²SCAN", "program": "dft", "energy_above_hull_meV_per_atom": 11, "magnetic_order": "none"}, "notes_on_the_results": {"notes": ["By Löwdin's projections, Nb's d orbitals hold 4.10 electrons, and dxy + dx²−y² − (dxz + dyz)/2 − dz² is +0.03, with z along the axis of Vzz. These counts move charge from anions to cations, so they compare only between sites with like neighbours, and to about 0.03 electron. A positive imbalance makes Vzz more positive, but uneven p orbitals, which aren't counted, often outweigh it.", "At C, a coarser mesh of k-points may change the gradient by up to a quarter, or by 0.04 × 10²¹ V/m² where it is small.", "The remaining notes are on the crystal's structure and ground state.", "The crystal lies 11 meV per atom above another structure of this formula, one from the Materials Project in space group Pnma."]}, "run_times": {"this_property": ["r²SCAN single point with electric field gradients (6 atoms, 4,560 k-points): 11 s on 16 vCPUs (AMD EPYC).", "r²SCAN single point with electric field gradients (6 atoms, 2,160 k-points): 23 s on 4 vCPUs (AMD EPYC).", "r²SCAN single point (6 atoms, 960 k-points): 17 s on 4 vCPUs (AMD EPYC).", "Together these used 5.6 vCPU-minutes."]}}